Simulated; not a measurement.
{"formula": "CsLiCN2", "space_group": "P2/c", "property": "point defect", "of": {"defect": "interstitial H"}, "method": {"name": "HSE06 supercell at one k-point, with the atoms held where r²SCAN left them after a search in PBEsol, and corrected for its size", "program": "VASP 6.6.1, with our DFT code for the band gap and the permittivities, and pydefect 0.10.1 for the correction", "known_error": "Hydrogen's levels were 0.09 eV from measured ones on average in eight semiconductors, though in wide gaps it came out deep where a shallow state is also seen."}, "notes": ["Charges from +1 to −1 were calculated, in a supercell of 60 atoms whose images lie 10.2 Å apart. There, at one mean-value k-point, away from Γ, VASP relaxed eight defect structures with PBEsol, and then, with r²SCAN, the best at each charge that the defect held. A relaxation stops, often at its first step in the second functional, once it is predicted to gain under 4 meV more in the first or 8 meV in the second, and that gain is counted. One that runs out of steps may have up to 50 meV left. The size correction (after Kumagai and Oba) uses a static permittivity of 9 to 49 by axis.", "Only its likeliest places were calculated, so a lower one may have been missed. Only the nearest neighbours are listed, so longer bonds may be left out.", "The remaining notes are on the crystal's structure and ground state.", "The gap in r²SCAN is typically 20 to 30% too narrow, by our tests."], "caution": "Some of these results are doubtful; see the notes after them.", "values": {"host_band_gap_eV": 4.01, "stable_charges": [1, -1], "transition_levels": [{"charges": "+1/-1", "above_valence_band_eV": 2.27, "below_conduction_band_eV": 1.75}]}, "structure": {"cell": {"a": 6.224, "b": 4.709, "c": 5.969, "beta": 112.86}, "sites": [["Cs", "2e", 0, 0.2414, 0.25], ["Li", "2f", 0.5, 0.9938, 0.25], ["C", "2b", 0.5, 0.5, 0], ["N", "4g", 0.377, 0.2849, 0.9515]], "relaxed_in": "r²SCAN", "starting_structure": "a calculated one from the Alexandria database"}, "ground_state": {"method": "r²SCAN", "program": "our DFT code", "energy_above_hull_meV_per_atom": 51, "magnetic_order": "none"}, "notes_on_the_results": {"notes": ["VASP then ran HSE06 on four of the defect's structures and on the perfect cell, with the atoms held. Those are the states that were stable in r²SCAN or might become so, and the hybrid hasn't tested any other charge. The valence-band top is the perfect cell's highest level, moved by r²SCAN's step from its k-point to the true top, and the gap of 4.0 eV is HSE06's by our DFT code.", "As the Fermi level rises through the gap, the defect's charge goes from +1 to −1. (+1/−1) lies 2.27 eV above the valence-band top and 1.75 eV below the conduction-band bottom. It takes more than one electron at once (negative U), and there the charge 0 lies 0.93 eV higher.", "Counting from the valence-band top, the study from r²SCAN's energies, in the same gap, has (+1/−1) at 2.23 eV.", "At a charge of +1, it has 1 N at 1.03 Å. At a charge of −1, it has 1 Li at 1.90 Å and 2 Cs at 2.56 Å, and 4 Cs atoms have moved 0.6 to 0.7 Å off their sites.", "In r²SCAN the lowest state at a charge of −1 came from the proton's own structure, and lies 0.11 eV below the best from the other starting structures.", "HSE06 often makes so wide a gap too narrow, by a few tenths of an eV or, in the widest, by over 2 eV, so levels may lie further from one edge or both than is given, and one just inside the true gap may be missed."]}, "run_times": {"this_property": ["Our DFT code, r²SCAN single point (10 atoms, 60 k-points): 9 s on 4 vCPUs (Intel Xeon).", "Our DFT code, HSE06 single point with band energies (10 atoms, 36 k-points, bands at 5 k-points): 46 s on 16 vCPUs (Intel Xeon).", "Our DFT code, r²SCAN single point with band energies (10 atoms, 126 k-points, bands at 4 k-points): 10 s on 4 vCPUs (Intel Xeon).", "Our DFT code, r²SCAN DFPT Γ-point phonons, permittivity and Born charges with their ground state (10 atoms, 60 k-points, further k-points of its own for the field's response): 19 s on 16 vCPUs (Intel Xeon).", "pydefect, finite-size charge corrections, 12 runs: 2 to 3 s each on 4 vCPUs (AMD EPYC), summing to 30 s.", "Its runs, timed or not, include those on the perfect crystal, and the semilocal search for the defect's structures."]}}